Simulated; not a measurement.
{"formula": "Ni14GaSi", "space_group": "P4/mmm", "property": "orbital make-up of the electronic states", "method": {"name": "r²SCAN, with Löwdin's projections of the states", "program": "our DFT code", "known_error": "In our tests on 61 crystals, our DFT code and VASP agreed within 0.05 eV on a centre and 1 point on a share nine times in ten, but another choice of orbitals often changes a share by 10 to 60% of itself, and typically moves a centre by 0.1 eV, or by 0.3 for an early metal's d and 0.7 for a metal's p."}, "notes": ["Our DFT code projects the states on free atoms' orbitals, made orthogonal by Löwdin's method, and our own script averages over energy, so counts and shares are approximate.", "A shell's centre is the mean energy of the middle 80% of its filled states, over all its element's atoms, and its marks are the means around their 10% and 90% points. Its count includes its share of the bonds, so a formally empty shell has one too.", "Energies are from the Fermi level, and states are counted down to −12 eV, or −17 for Ga 4s, Ga 4p and Si 3p. A shell may have gaps between its marks, so its centre is a mean and needn't be a level. Weight in a distant band can pull a mark far out, and the centre too.", "Densities of states are of both spins, and are converged to about 5%, except beside narrow peaks and in dips. Those at the Fermi level are averaged over about 0.1 eV, so beside a steep edge they take in its tail.", "The rest of the states lies in shells that aren't named, such as most elements' outer s, or in no orbital, as between the atoms. Most metals' empty p shells aren't projected on, so their neighbours' counts and shares take in part of that weight.", "The remaining notes are on the crystal's structure and ground state.", "r²SCAN can give a metal moments that are too large, or that the real one lacks, and can choose the wrong order."], "values": {"filled_shells": {"Ni 3d": {"electrons_per_atom": 8.8, "centre_eV": -2.3, "lower_mark_eV": -4.3, "upper_mark_eV": -0.8}, "Ga 4s": {"electrons_per_atom": 1.3, "centre_eV": -7.89, "lower_mark_eV": -10.0, "upper_mark_eV": -3.1}, "Ga 4p": {"electrons_per_atom": 2.6, "centre_eV": -4.58, "lower_mark_eV": -7.7, "upper_mark_eV": -1.7}, "Si 3p": {"electrons_per_atom": 3.1, "centre_eV": -5.05, "lower_mark_eV": -7.5, "upper_mark_eV": -2.0}}, "states_at_the_fermi_level_per_eV_per_atom": 1.17, "mean_states_per_eV_per_atom_in_ranges_from_the_fermi_level": {"−1.5 to 0 eV": 1.67, "−0.3 to 0 eV": 0.95, "0 to 0.3 eV": 1.16, "0 to 1.5 eV": 0.57}, "shares_at_the_fermi_level_percent": {"Ni 3d": 92, "Si 3p": 1, "Ga 4p": 1, "the rest": 6}, "states_at_the_fermi_level_per_eV_per_atom_of_its_element": {"Ni 3d": 1.22, "Ga 4s": 0.063, "Ga 4p": 0.18, "Si 3p": 0.25}}, "structure": {"cell": {"a": 4.954, "c": 6.949}, "sites": [["Ni", "1a", 0, 0, 0], ["Ni", "1c", 0.5, 0.5, 0], ["Ni", "2e", 0, 0.5, 0.5], ["Ni", "2f", 0, 0.5, 0], ["Ni", "8r", 0.2528, 0.2528, 0.2483], ["Ga", "1b", 0, 0, 0.5], ["Si", "1d", 0.5, 0.5, 0.5]], "relaxed_in": "r²SCAN", "starting_structure": "a calculated one from the Alexandria database"}, "ground_state": {"method": "r²SCAN", "program": "our DFT code", "energy_above_hull_meV_per_atom": 31, "magnetic_order": "ferromagnetic"}, "notes_on_the_results": {"notes": ["Within 1.5 eV of the Fermi level the density of states, per eV and atom and averaged over about 0.1 eV, is highest (2.65) at −1.10 eV. Within 1.5 eV of the Fermi level it is lowest (0.28) at +1.10 eV."]}, "run_times": {"this_property": ["Our DFT code, r²SCAN single point with density of states (16 atoms, 245 k-points, 1,690-point k-mesh for the density of states, spin-polarised): 93 s on 16 vCPUs (AMD EPYC)."]}}